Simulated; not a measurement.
{"formula": "Sc3Cu9Ga2", "space_group": "Immm", "property": "electric field gradients and quadrupole couplings", "method": {"name": "r²SCAN", "program": "dft", "known_error": "In our tests on 74 crystals, 83 quadrupole couplings of various elements lay typically 10% from the measured ones, and within 25% four times in five, though small ones can be far off."}, "notes": ["The gradients are for atoms at rest. Vzz is the tensor's principal value of largest size. A coupling is the size of eQVzz/h, for the isotope's tabulated quadrupole moment Q (Stone, IAEA, INDC(NDS)-0833, 2021). A site's number counts its element's sites in the structure's order."], "caution": "Some of these results are doubtful; see the notes after them.", "values": {"sites": {"Sc1": {"Vzz_1e21_V_per_m2": 2.26, "asymmetry": 0.99, "isotope": "45Sc", "quadrupole_coupling_size_MHz": 12.0, "highest_NQR_line_MHz": 2.3}, "Sc2": {"Vzz_1e21_V_per_m2": -1.32, "asymmetry": 0.62, "isotope": "45Sc", "quadrupole_coupling_size_MHz": 7.04, "highest_NQR_line_MHz": 1.45}, "Cu1": {"Vzz_1e21_V_per_m2": -2.02, "asymmetry": 0.5, "Vzz_axis": "along c", "isotope": "63Cu", "quadrupole_coupling_size_MHz": 10.8, "highest_NQR_line_MHz": 5.61}, "Cu2": {"Vzz_1e21_V_per_m2": 3.44, "asymmetry": 0.3, "Vzz_axis": "at 86° to its shortest bond (to Cu)", "isotope": "63Cu", "quadrupole_coupling_size_MHz": 18.3, "highest_NQR_line_MHz": 9.29}, "Cu3": {"Vzz_1e21_V_per_m2": -2.83, "asymmetry": 0.63, "Vzz_axis": "at 18° to its shortest bond (to Cu)", "isotope": "63Cu", "quadrupole_coupling_size_MHz": 15.1, "highest_NQR_line_MHz": 8.01}, "Ga": {"Vzz_1e21_V_per_m2": 6.0, "asymmetry": 0.91, "isotope": "69Ga", "quadrupole_coupling_size_MHz": 24.8, "highest_NQR_line_MHz": 14.0}}}, "structure": {"cell": {"a": 4.08, "b": 8.323, "c": 11.988}, "sites": [["Sc", "2a", 0, 0, 0], ["Sc", "4i", 0, 0, 0.2919], ["Cu", "2d", 0.5, 0, 0.5], ["Cu", "8l", 0, 0.285, 0.1319], ["Cu", "8l", 0, 0.3568, 0.3316], ["Ga", "4h", 0, 0.191, 0.5]], "relaxed_in": "r²SCAN", "starting_structure": "a calculated one from the Alexandria database"}, "ground_state": {"method": "r²SCAN", "program": "dft", "energy_above_hull_meV_per_atom": 80, "magnetic_order": "none"}, "notes_on_the_results": {"notes": ["By Löwdin's projections, Cu1's d orbitals hold 9.73 electrons, and dxy + dx²−y² − (dxz + dyz)/2 − dz² is −0.02, with z along the axis of Vzz; Cu2's d orbitals hold 9.74 electrons, and dxy + dx²−y² − (dxz + dyz)/2 − dz² is 0.00, with z along the axis of Vzz; Cu3's d orbitals hold 9.72 electrons, and dxy + dx²−y² − (dxz + dyz)/2 − dz² is +0.01, with z along the axis of Vzz. These counts move charge from anions to cations, so they compare only between sites with like neighbours, and to about 0.03 electron. A positive imbalance makes Vzz more positive, but uneven p orbitals, which aren't counted, often outweigh it.", "At Sc1, Sc2 and Ga, a coarser mesh of k-points may change the gradient by up to a quarter, or by 0.04 × 10²¹ V/m² where it is small.", "Where the asymmetry is near 1, Vzz's sign and axis say little."]}, "run_times": {"this_property": ["r²SCAN single point with electric field gradients, 2 runs (14 atoms): 23 s (432 k-points) and 56 s (1,080 k-points) on 16 vCPUs (Intel Xeon).", "r²SCAN single point (14 atoms, 432 k-points): 34 s on 16 vCPUs (Intel Xeon).", "Together these used 30 vCPU-minutes."]}}